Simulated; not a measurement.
{"formula": "Ti3VFe2", "space_group": "P4/mmm", "property": "electric field gradients and quadrupole couplings", "method": {"name": "r²SCAN", "program": "dft", "known_error": "In our tests on 74 crystals, none a known magnet or with a U, 83 quadrupole couplings lay typically 10% from the measured ones, but small ones can be far off, and in four salts with nearly degenerate d orbitals Fe's Mössbauer splittings were mostly 1.6 to 3 times too large."}, "notes": ["The gradients are for atoms at rest. Vzz is the tensor's principal value of largest size. A coupling is the size of eQVzz/h, for the isotope's tabulated quadrupole moment Q (Stone, IAEA, INDC(NDS)-0833, 2021). A site's number counts its element's sites in the structure's order.", "The remaining notes are on the crystal's structure and ground state.", "r²SCAN puts the magnetic metals Cr, Fe and Co too low in energy beside many of their compounds, so one that has been made can seem unstable, most of all where that element is among its competing phases.", "r²SCAN can give a metal moments that are too large, or that the real one lacks, and can choose the wrong order."], "caution": "Some of these results are doubtful; see the notes after them.", "structure": {"cell": {"a": 3.035, "c": 9.161}, "sites": [["Ti", "1a", 0, 0, 0], ["Ti", "2g", 0, 0, 0.3165], ["V", "1d", 0.5, 0.5, 0.5], ["Fe", "2h", 0.5, 0.5, 0.1615]], "relaxed_in": "r²SCAN", "starting_structure": "a calculated one from the Alexandria database"}, "values": {"sites": {"Ti1": {"Vzz_1e21_V_per_m2": 0.4, "asymmetry": 0.38, "isotope": "49Ti", "quadrupole_coupling_size_MHz": 2.37, "highest_NQR_line_MHz": 0.499}, "Ti2": {"Vzz_1e21_V_per_m2": -0.38, "asymmetry": 0.59, "isotope": "49Ti", "quadrupole_coupling_size_MHz": 2.27, "highest_NQR_line_MHz": 0.468}, "V": {"Vzz_1e21_V_per_m2": 3.77, "asymmetry": 0.0, "Vzz_axis": "along c", "isotope": "51V", "quadrupole_coupling_size_MHz": 4.74, "highest_NQR_line_MHz": 1.02}, "Fe": {"Vzz_1e21_V_per_m2": -1.73, "asymmetry": 0.0}}}, "ground_state": {"method": "r²SCAN", "program": "dft", "energy_above_hull_meV_per_atom": 9, "magnetic_order": "ferrimagnetic", "kind_of_order_is_decided_in_this_method": null}, "notes_on_the_results": {"notes": ["By Löwdin's projections, V's d orbitals hold 3.94 electrons, and dxy + dx²−y² − (dxz + dyz)/2 − dz² is +0.08, with z along the axis of Vzz. These counts move charge from anions to cations, so they compare only between sites with like neighbours, and to about 0.03 electron. A positive imbalance makes Vzz more positive, but uneven p orbitals, which aren't counted, often outweigh it.", "At Ti1, Ti2 and Fe, a coarser mesh of k-points may change the gradient by up to a quarter, or by 0.04 × 10²¹ V/m² where it is small.", "The gradients are those of the magnetic state, whose order, uneven filling of the orbitals or slight distortion can give a site a gradient or an asymmetry that the structure's symmetry forbids. Where it makes a site's atoms differ, the largest is given. Vzz runs from +3.47 to +3.77 at V and from −1.73 to −1.42 at Fe. An NQR line leaves out the hyperfine field of that order, which would split it.", "The remaining notes are on the crystal's structure and ground state.", "An antiferromagnet with a longer period may be lower."]}, "run_times": {"this_property": ["r²SCAN single point with electric field gradients, 2 runs (12 atoms, spin-polarised): 90 s (512 k-points) and 3.1 min (1,152 k-points) on 4 vCPUs (Intel Xeon).", "r²SCAN single point (12 atoms, 512 k-points, spin-polarised): 2.4 min on 4 vCPUs (Intel Xeon).", "Together these used 28 vCPU-minutes."]}}